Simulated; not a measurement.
{"formula": "InAlP2", "space_group": "I-42d", "property": "the gap in a hybrid made for molecules, with unscreened exchange at long range", "method": {"name": "a long-range corrected hybrid, starting from the crystal as relaxed in r²SCAN", "program": "dft", "settings": {"hybrid": "LC-wPBE"}, "run_in": "LC-ωPBE", "as_run": ["The DFT code calculated the crystal as relaxed in r²SCAN, with no atom moved, in LC-ωPBE, which has no exact exchange at short range and 100% at long range, on PBE."], "in_general": "CAM-B3LYP (Yanai et al., 2004) and LC-ωPBE (Vydrov and Scuseria, 2006) lack a crystal's screening. Spin–orbit coupling and zero-point motion are left out. Allowing for those, in our tests CAM-B3LYP's gaps were 1 to 3 eV too wide in semiconductors and main-group oxides, and LC-ωPBE's 4 to 5, reaching 5 and 7 with partly filled d shells. CAM-B3LYP was within about 1 eV in alkali halides and alkaline-earth fluorides. The DFT code gives the levels and the moments. Our own scripts find the band edges, taking levels between the k-mesh's points from a like hybrid of shorter range.", "caveats": ["The real crystal is zinc blende with In and Al at random. This is an ordered model of it, of the chalcopyrite type."]}, "notes": ["The DFT code calculated the crystal as relaxed in r²SCAN, with no atom moved, in LC-ωPBE, which has no exact exchange at short range and 100% at long range, on PBE."], "values": {"band_gap_by_LC-ωPBE_in_eV": 6.63}, "structure": {"cell": {"a": 5.691, "c": 11.327}, "sites": [["In", "4a", 0, 0, 0], ["Al", "4b", 0, 0, 0.5], ["P", "8d", 0.2773, 0.25, 0.125]], "relaxed_in": "r²SCAN", "starting_structure": "a calculated one from the Alexandria database"}, "notes_on_the_results": {"notes": ["Band gap (LC-ωPBE): 6.63 eV, direct, at Γ. r²SCAN's own gap is 2.00 eV, and direct."]}, "run_times": {"this_calculation": ["LC-ωPBE single point (8 atoms, 75 k-points): 28 s on 16 vCPUs (AMD EPYC).", "The DFT code, double-range-separated hybrid single point with band energies (8 atoms, 75 k-points, bands at 3 k-points): 43 s on 16 vCPUs (AMD EPYC).", "Together these used 19 vCPU-minutes."]}}